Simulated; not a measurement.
{"formula": "Mg4CoO5", "space_group": "P-1", "property": "relaxed structure and formation energy", "method": {"name": "r²SCAN+U (U = 2.3 eV on Co)", "program": "dft", "known_error": "On oxides and halides with a U in our tests, it missed measured formation enthalpies by 0.03 eV per atom and volumes by 1% on average. Its competing phases and elements may have used any of our builds. Put on one zero, their energies agreed within 0.13 meV per atom in nine of ten, but about one magnetic run in fifty ended in another state."}, "notes": ["A learned potential took the relaxation's first steps, and DFT finished it. No distortion of lower symmetry was looked for, except any that an order of spins or orbitals brings, so the crystal may be unstable against one.", "The hull is built from a list of measured and predicted phases of these elements, in the same method. Most of those were relaxed by a learned potential and then loosely by DFT, which in a few left the potential's cell as it was.", "The energies of the metals with a U, and of O₂, F₂ and Cl₂, each have a shift that is fitted to measured formation enthalpies.", "A label such as Mg1 counts that element's sites, in the structure's order.", "The formation energy is relative to hcp Mg, Co's fitted energy and O₂'s fitted energy.", "Our list of phases has no other structure of this formula, so none was compared.", "Its gap is called direct or indirect in the zone of the magnetic cell, which is twice as large as the crystal's primitive cell and folds its bands.", "In our tests on oxides, the gap in r²SCAN with a U missed measured ones by 0.5 eV on average, and was about as often too wide as too narrow.", "r²SCAN+U can choose the wrong magnetic order, or give one to a crystal that really has none."], "caution": "Some of these results are doubtful; see the notes after them.", "values": {"formation_energy_eV_per_atom": -2.685, "energy_above_hull_meV_per_atom": 2, "band_gap_eV": 3.41, "gap_is_direct": false, "least_direct_gap_eV": 3.43, "density_g_per_cm3": 4.18, "volume_Å3_per_atom": 9.37, "magnetic_order": "antiferromagnetic", "kind_of_order_is_decided_in_this_method": true, "net_moment_μB_per_formula_unit": 0.0, "dimensions_of_bonding": 3, "is_polar": false, "nearest_neighbours_Å": {"Mg–O": 2.08, "Co–O": 2.13}, "neighbours": {"Mg1, Mg2, Mg3, Mg4 and Mg5": "6 O at 2.08 to 2.12 Å [MgO₆ octahedron]", "Co": "6 O (5 at 2.13 and 1 at 2.14 Å) [CoO₆ octahedron]", "O1, O2, O3 and O5": "5 Mg at 2.08 to 2.12 Å and 1 Co at 2.13 to 2.14 Å", "O4": "4 Mg at 2.08 to 2.11 Å and 2 Co at 2.13 Å"}, "shortest_distances_of_other_pairs_Å": {"Mg–Mg": 2.97, "Mg–Co": 2.97, "Co–Co": 2.98}, "lowest_mixture_of_other_formulas": [{"formula": "Mg3CoO4", "space_group": "Pm-3m", "share_of_atoms": 0.8, "formation_energy_eV_per_atom": -2.597, "structure_is_from": "the Materials Project"}, {"formula": "MgO", "space_group": "Fm-3m", "share_of_atoms": 0.2, "formation_energy_eV_per_atom": -3.047, "structure_is_from": "the Materials Project"}], "energy_above_that_mixture_meV_per_atom": 2}, "structure": {"cell": {"a": 5.16, "b": 5.165, "c": 7.892, "alpha": 109.11, "beta": 102.65, "gamma": 99.5}, "sites": [["Mg", "1a", 0, 0, 0], ["Mg", "1f", 0.5, 0, 0.5], ["Mg", "2i", 0.1019, 0.2017, 0.6999], ["Mg", "2i", 0.2, 0.4002, 0.4], ["Mg", "2i", 0.3011, 0.6039, 0.1001], ["Co", "2i", 0.4, 0.7997, 0.8], ["O", "2i", 0.0457, 0.5986, 0.8507], ["O", "2i", 0.147, 0.799, 0.5468], ["O", "2i", 0.2454, 0.9982, 0.2502], ["O", "2i", 0.3474, 0.205, 0.9489], ["O", "2i", 0.4505, 0.3942, 0.6477]], "relaxed_in": "r²SCAN+U (U = 2.3 eV on Co)", "before_relaxation": {"source": "a calculated one from the Open Quantum Materials Database", "space_group": "P-1", "cell": {"a": 5.145, "b": 5.162, "c": 7.878, "alpha": 109.02, "beta": 102.55, "gamma": 99.74}, "sites": [["Mg", "1a", 0, 0, 0], ["Mg", "1f", 0.5, 0, 0.5], ["Mg", "2i", 0.1023, 0.2017, 0.6999], ["Mg", "2i", 0.2001, 0.4004, 0.4002], ["Mg", "2i", 0.3014, 0.604, 0.1002], ["Co", "2i", 0.4002, 0.8001, 0.8003], ["O", "2i", 0.0462, 0.5989, 0.8507], ["O", "2i", 0.1465, 0.7991, 0.5468], ["O", "2i", 0.2457, 0.9983, 0.2501], ["O", "2i", 0.3464, 0.2056, 0.949], ["O", "2i", 0.4512, 0.3938, 0.6476]]}}, "notes_on_the_results": {"notes": ["Through its 6 O, each Mg shares edges with 8 to 10 Mg and 2 to 4 Co, and corners with 3 to 6 Mg (Mg–O–Mg 178 to 179°) and 0 to 3 Co. Through its 6 O, Co shares edges with 11 Mg and 1 Co, and corners with 6 Mg.", "The relaxed crystal is itself among the listed phases, one from OQMD.", "Occupations of the d shells' natural orbitals, out of 1 for each spin, with U = 2.3 eV on Co: Co, majority 1.00 × 5 and minority 0.99 × 2, 0.13 × 2, 0.05.", "The electrons with a U may settle in several states, and this is the lowest that a search found in this cell."]}, "run_times": {"relaxation_and_ground_state": ["The learned potential PET-OMat, first guess at the structure, which DFT may not use (20 atoms): 9 s on 4 vCPUs (Intel Xeon).", "r²SCAN+U single point (20 atoms, 60 k-points, spin-polarised): 15 s on 16 vCPUs (AMD EPYC).", "r²SCAN+U search for the lowest filling of the orbitals (20 atoms, 18 k-points, spin-polarised, light settings): 75 s on 4 vCPUs (AMD EPYC).", "r²SCAN+U search for the lowest filling of the orbitals (40 atoms, 12 k-points, spin-polarised, light settings): 11 s on 16 vCPUs (AMD EPYC).", "r²SCAN+U single point, 31 runs (spin-polarised): from 8 s (20 atoms, 60 k-points, light settings) to 40 s (40 atoms, 120 k-points) on 16 vCPUs (AMD EPYC), summing to 7.7 min.", "r²SCAN+U single point (20 atoms, 60 k-points, light settings): 15 s on 4 vCPUs (AMD EPYC).", "r²SCAN+U relaxation (20 atoms, 60 k-points, spin-polarised, 4 steps): 16 s on 16 vCPUs (AMD EPYC).", "r²SCAN+U single point with band energies, 2 runs (40 atoms, 120 k-points, spin-polarised): 45 s (bands at 25 k-points) and 60 s (bands at 114 k-points) on 16 vCPUs (AMD EPYC).", "Together these used 2.8 vCPU-hours."]}}